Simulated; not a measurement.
{"formula": "HfTiAs2", "space_group": "P6_3mc", "property": "Bader charges", "method": {"name": "r²SCAN, with Bader's analysis of the density", "program": "our DFT code", "known_error": "In our tests on over 100 crystals, our DFT code's and VASP's mean charges of an element differed by 0.01 e in the median, and by about 0.3 e at most, in perchlorates, where our DFT code's match a calculation with all the electrons."}, "notes": ["Sites are numbered by element in the order of the structure's list, and are given only where an element's atoms differ by 0.05 e or more.", "A Bader charge is not an oxidation state: in a salt it's usually smaller, and in an alloy it also counts how the atoms share the space.", "Our own script averages the atoms' charges, and gives any maximum of the density on a bond between two like atoms of a non-metal or metalloid to those atoms.", "Electrons between the atoms, as in an electride, count as an atom's unless the density has a maximum there.", "The values leave out spin–orbit coupling."], "values": {"mean_charges_e": {"Hf": 1.7, "Ti": 1.45, "As": -1.57}, "charges_of_unlike_sites_e": {"As1": -1.68, "As2": -1.47}, "mean_basin_volumes_Å3": {"Hf": 14.0, "Ti": 10.5, "As": 24.8}}, "structure": {"cell": {"a": 3.726, "c": 12.346}, "sites": [["Hf", "2b", "1/3", "2/3", 0], ["Ti", "2b", "1/3", "2/3", 0.2654], ["As", "2a", 0, 0, 0.3748], ["As", "2b", "1/3", "2/3", 0.637]], "relaxed_in": "r²SCAN", "starting_structure": "a calculated one from the Open Quantum Materials Database"}, "ground_state": {"method": "r²SCAN", "program": "our DFT code", "energy_above_hull_meV_per_atom": 0, "magnetic_order": "none"}, "run_times": {"this_property": ["Our DFT code, r²SCAN single point with Bader charges (8 atoms, 676 k-points): 33 s on 4 vCPUs (AMD EPYC)."]}}